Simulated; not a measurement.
{"material": "amorphous Al₀.₇Sc₀.₃O₁.₅ on GaN", "family": "amorphous insulators on GaN and silicon carbide", "design": {"channel": "GaN", "host": "Al", "guest": "Sc", "share": 0.3, "nitrogen": 0}, "what": "one periodic stack of amorphous Al₀.₇Sc₀.₃O₁.₅ and GaN(0001), with two interfaces", "formula": "Al35Ga120Sc15H18N120O84", "method": "Quenched from the melt with the learned potential PET-MAD, and partly relaxed in r²SCAN with the channel's inner planes held. The barriers use this stack's line-up, HSE06 edges for the channel, and dielectric-dependent PBE0 edges for the vibrating glass. The channel is two mirrored halves, whose backs are capped with hydrogen and face each other across a gap.", "check_against_measurements": {"summary": "Barriers for holes were compared with 18 photoemission values from three groups, mostly of simple oxides on GaN. A change of insulator within one group's values was 0.63 eV off, against 1.03 eV for predicting no change, but among the metal oxides alone it was hardly better than predicting no change. Barriers for electrons failed the same check (1.6 eV off, no better than no change), and oxynitrides, the interface's own dipole and the other properties are unchecked.", "properties": {"barrier for holes": {"bar": "missed, with an error in a change of 0.63 eV, where 0.5 was allowed and predicting no change gives 1.03", "least_change_taken_as_resolved": "0.65 eV"}}, "failed": {"barrier for electrons": "an error in a change of 1.63 eV, against a bar of 0.50 and 1.60 for predicting no change"}}, "known_limit": "Against 12 measured cases on GaN and SiC, ten of this method's conduction edges were within about 0.8 eV, as often high as low. MgO's was about 3 eV too low, and that of an oxide of Al and Ti 1.5 eV too high. So a change in the barrier for electrons between insulators was no better than predicting none.", "caveats": ["By our own rule, a cell is partly crystallised if its cations' strongest Bragg peak is over half a perfect crystal's. Glassy ones have 0.15 to 0.4 of it, and some lie between.", "The hybrid's gaps of these glasses can miss those of real films by about 2 eV either way. Silica's is 9.9 eV against a measured 8.9 (Afanas'ev and Stesmans, 2000), and MgO's barriers on GaN are 2.3 eV for holes and 0.1 for electrons, against a measured 1.2 and 2.8 (Supardan and colleagues, 2019)."], "against_photoemission": "This very pair wasn't compared. In the check's Al₂O₃ on GaN, the insulator's conduction edge over the channel's valence edge is 0.13 eV above the median of 3 series of measurements (whose values span 0.8 eV), and the barrier for holes is within 0.1 eV of the median of 2 series of measurements (whose values span 0.8 eV). This design may miss by another amount.", "quench_ps": 13.8, "partly_crystallised": false, "strongest_bragg_peak_of_the_cations": 0.201, "barriers_ev": {"electrons": 2.186, "holes": 1.437}, "r2scan_gap_at_one_k_point_ev": 2.331, "largest_force_left_ev_angstrom": 0.157, "structure_from_learned_potential": {"lattice_angstrom": [[9.567, 5.524, 0.0], [-9.567, 5.524, 0.0], [0.0, 0.0, 45.969]], "sites_fractional": [["Ga", 0.0078, 0.5011, 0.6084], ["Ga", 0.1721, 0.8346, 0.6083], ["Ga", 0.0092, 0.0048, 0.6104], ["Ga", 0.1771, 0.3353, 0.609], ["Ga", 0.3369, 0.6679, 0.6108], ["Ga", 0.3441, 0.17, 0.6106], ["Ga", 0.5145, 0.5033, 0.6104], ["Ga", 0.6759, 0.8349, 0.6154], ["Ga", 0.5051, 0.9965, 0.6103], ["Ga", 0.6751, 0.3333, 0.6091], ["Ga", 0.8418, 0.6695, 0.6123], ["Ga", 0.8412, 0.1685, 0.6107], ["N", 0.1721, 0.6666, 0.5951], ["N", 0.3394, 0.001, 0.5961], ["N", 0.177, 0.1684, 0.5958], ["N", 0.3445, 0.5039, 0.5974], ["N", 0.5082, 0.831, 0.5978], ["N", 0.5106, 0.3366, 0.5956], ["N", 0.677, 0.6727, 0.5977], ["N", 0.8374, 0.0005, 0.598], ["N", 0.6742, 0.1658, 0.5962], ["N", 0.8401, 0.5027, 0.5968], ["N", 0.0036, 0.8355, 0.5965], ["N", 0.0077, 0.3338, 0.5959], ["Ga", 0.1677, 0.6667, 0.5532], ["Ga", 0.3344, 0.0007, 0.5538], ["Ga", 0.168, 0.1663, 0.5537], ["Ga", 0.3352, 0.501, 0.5542], ["Ga", 0.5018, 0.8329, 0.5548], ["Ga", 0.501, 0.3337, 0.5536], ["Ga", 0.6683, 0.6685, 0.5548], ["Ga", 0.8329, 0.9992, 0.5548], ["Ga", 0.6676, 0.1663, 0.5538], ["Ga", 0.8338, 0.5009, 0.5539], ["Ga", 0.9997, 0.8334, 0.5541], ["Ga", 0.0005, 0.3328, 0.5535], ["N", 0.0, 0.5, 0.5399], ["N", 0.1667, 0.8333, 0.5399], ["N", 0.0, 0.0, 0.5399], ["N", 0.1667, 0.3333, 0.5399], ["N", 0.3333, 0.6667, 0.5399], ["N", 0.3333, 0.1667, 0.5399], ["N", 0.5, 0.5, 0.5399], ["N", 0.6667, 0.8333, 0.5399], ["N", 0.5, 0.0, 0.5399], ["N", 0.6667, 0.3333, 0.5399], ["N", 0.8333, 0.6667, 0.5399], ["N", 0.8333, 0.1667, 0.5399], ["Ga", 0.0, 0.5, 0.4974], ["Ga", 0.1667, 0.8333, 0.4974], ["Ga", 0.0, 0.0, 0.4974], ["Ga", 0.1667, 0.3333, 0.4974], ["Ga", 0.3333, 0.6667, 0.4974], ["Ga", 0.3333, 0.1667, 0.4974], ["Ga", 0.5, 0.5, 0.4974], ["Ga", 0.6667, 0.8333, 0.4974], ["Ga", 0.5, 0.0, 0.4974], ["Ga", 0.6667, 0.3333, 0.4974], ["Ga", 0.8333, 0.6667, 0.4974], ["Ga", 0.8333, 0.1667, 0.4974], ["N", 0.1667, 0.6667, 0.4834], ["N", 0.3333, 1.0, 0.4834], ["N", 0.1667, 0.1667, 0.4834], ["N", 0.3333, 0.5, 0.4834], ["N", 0.5, 0.8333, 0.4834], ["N", 0.5, 0.3333, 0.4834], ["N", 0.6667, 0.6667, 0.4834], ["N", 0.8333, 1.0, 0.4834], ["N", 0.6667, 0.1667, 0.4834], ["N", 0.8333, 0.5, 0.4834], ["N", 0.0, 0.8333, 0.4834], ["N", 1.0, 0.3333, 0.4834], ["Ga", 0.1667, 0.6667, 0.4409], ["Ga", 0.3333, 1.0, 0.4409], ["Ga", 0.1667, 0.1667, 0.4409], ["Ga", 0.3333, 0.5, 0.4409], ["Ga", 0.5, 0.8333, 0.4409], ["Ga", 0.5, 0.3333, 0.4409], ["Ga", 0.6667, 0.6667, 0.4409], ["Ga", 0.8333, 1.0, 0.4409], ["Ga", 0.6667, 0.1667, 0.4409], ["Ga", 0.8333, 0.5, 0.4409], ["Ga", 0.0, 0.8333, 0.4409], ["Ga", 1.0, 0.3333, 0.4409], ["N", 0.0, 0.5, 0.4269], ["N", 0.1667, 0.8333, 0.4269], ["N", 0.0, 0.0, 0.4269], ["N", 0.1667, 0.3333, 0.4269], ["N", 0.3333, 0.6667, 0.4269], ["N", 0.3333, 0.1667, 0.4269], ["N", 0.5, 0.5, 0.4269], ["N", 0.6667, 0.8333, 0.4269], ["N", 0.5, 0.0, 0.4269], ["N", 0.6667, 0.3333, 0.4269], ["N", 0.8333, 0.6667, 0.4269], ["N", 0.8333, 0.1667, 0.4269], ["Ga", 0.0, 0.5, 0.3844], ["Ga", 0.1667, 0.8333, 0.3844], ["Ga", 0.0, 0.0, 0.3844], ["Ga", 0.1667, 0.3333, 0.3844], ["Ga", 0.3333, 0.6667, 0.3844], ["Ga", 0.3333, 0.1667, 0.3844], ["Ga", 0.5, 0.5, 0.3844], ["Ga", 0.6667, 0.8333, 0.3844], ["Ga", 0.5, 0.0, 0.3844], ["Ga", 0.6667, 0.3333, 0.3844], ["Ga", 0.8333, 0.6667, 0.3844], ["Ga", 0.8333, 0.1667, 0.3844], ["N", 0.1667, 0.6667, 0.3704], ["N", 0.3333, 1.0, 0.3704], ["N", 0.1667, 0.1667, 0.3704], ["N", 0.3333, 0.5, 0.3704], ["N", 0.5, 0.8333, 0.3704], ["N", 0.5, 0.3333, 0.3704], ["N", 0.6667, 0.6667, 0.3704], ["N", 0.8333, 1.0, 0.3704], ["N", 0.6667, 0.1667, 0.3704], ["N", 0.8333, 0.5, 0.3704], ["N", 0.0, 0.8333, 0.3704], ["N", 1.0, 0.3333, 0.3704], ["H", 0.3333, 1.0, 0.3483], ["H", 0.1667, 0.1667, 0.3483], ["H", 0.3333, 0.5, 0.3483], ["H", 0.5, 0.8333, 0.3483], ["H", 0.6667, 0.6667, 0.3483], ["H", 0.6667, 0.1667, 0.3483], ["H", 0.8333, 0.5, 0.3483], ["H", 0.0, 0.8333, 0.3483], ["H", 1.0, 0.3333, 0.3483], ["Ga", 0.9949, 0.4936, 0.9989], ["Ga", 0.1623, 0.8333, 0.0005], ["Ga", 0.9996, 0.0002, 0.9981], ["Ga", 0.158, 0.3311, 0.0006], ["Ga", 0.3377, 0.6798, 0.996], ["Ga", 0.3282, 0.1695, 0.9989], ["Ga", 0.5004, 0.5009, 0.0005], ["Ga", 0.6689, 0.8341, 0.9996], ["Ga", 0.4934, 0.0044, 0.0024], ["Ga", 0.663, 0.3311, 0.0008], ["Ga", 0.8316, 0.6657, 0.9998], ["Ga", 0.83, 0.1644, 0.0032], ["N", 0.1654, 0.6653, 0.0115], ["N", 0.3247, 0.0012, 0.0145], ["N", 0.1624, 0.166, 0.014], ["N", 0.3309, 0.5057, 0.0105], ["N", 0.5014, 0.8377, 0.0133], ["N", 0.496, 0.3319, 0.0143], ["N", 0.6669, 0.6674, 0.0143], ["N", 0.8348, 0.998, 0.0138], ["N", 0.6627, 0.1658, 0.0157], ["N", 0.8314, 0.4996, 0.0133], ["N", 0.997, 0.8333, 0.0136], ["N", 0.9956, 0.3334, 0.0158], ["Ga", 0.1669, 0.666, 0.0555], ["Ga", 0.3319, 0.0007, 0.0568], ["Ga", 0.166, 0.1659, 0.0563], ["Ga", 0.333, 0.5013, 0.0553], ["Ga", 0.5003, 0.8333, 0.0561], ["Ga", 0.4993, 0.3326, 0.0565], ["Ga", 0.6672, 0.6669, 0.0565], ["Ga", 0.8341, 0.9992, 0.0564], ["Ga", 0.6662, 0.1669, 0.0574], ["Ga", 0.8334, 0.5, 0.0562], ["Ga", 0.9996, 0.8338, 0.0562], ["Ga", 0.9998, 0.3338, 0.0573], ["N", 0.0, 0.5, 0.0704], ["N", 0.1667, 0.8333, 0.0704], ["N", 0.0, 0.0, 0.0704], ["N", 0.1667, 0.3333, 0.0704], ["N", 0.3333, 0.6667, 0.0704], ["N", 0.3333, 0.1667, 0.0704], ["N", 0.5, 0.5, 0.0704], ["N", 0.6667, 0.8333, 0.0704], ["N", 0.5, 0.0, 0.0704], ["N", 0.6667, 0.3333, 0.0704], ["N", 0.8333, 0.6667, 0.0704], ["N", 0.8333, 0.1667, 0.0704], ["Ga", 0.0, 0.5, 0.113], ["Ga", 0.1667, 0.8333, 0.113], ["Ga", 0.0, 0.0, 0.113], ["Ga", 0.1667, 0.3333, 0.113], ["Ga", 0.3333, 0.6667, 0.113], ["Ga", 0.3333, 0.1667, 0.113], ["Ga", 0.5, 0.5, 0.113], ["Ga", 0.6667, 0.8333, 0.113], ["Ga", 0.5, 0.0, 0.113], ["Ga", 0.6667, 0.3333, 0.113], ["Ga", 0.8333, 0.6667, 0.113], ["Ga", 0.8333, 0.1667, 0.113], ["N", 0.1667, 0.6667, 0.1269], ["N", 0.3333, 1.0, 0.1269], ["N", 0.1667, 0.1667, 0.1269], ["N", 0.3333, 0.5, 0.1269], ["N", 0.5, 0.8333, 0.1269], ["N", 0.5, 0.3333, 0.1269], ["N", 0.6667, 0.6667, 0.1269], ["N", 0.8333, 1.0, 0.1269], ["N", 0.6667, 0.1667, 0.1269], ["N", 0.8333, 0.5, 0.1269], ["N", 0.0, 0.8333, 0.1269], ["N", 1.0, 0.3333, 0.1269], ["Ga", 0.1667, 0.6667, 0.1695], ["Ga", 0.3333, 1.0, 0.1695], ["Ga", 0.1667, 0.1667, 0.1695], ["Ga", 0.3333, 0.5, 0.1695], ["Ga", 0.5, 0.8333, 0.1695], ["Ga", 0.5, 0.3333, 0.1695], ["Ga", 0.6667, 0.6667, 0.1695], ["Ga", 0.8333, 1.0, 0.1695], ["Ga", 0.6667, 0.1667, 0.1695], ["Ga", 0.8333, 0.5, 0.1695], ["Ga", 0.0, 0.8333, 0.1695], ["Ga", 1.0, 0.3333, 0.1695], ["N", 0.0, 0.5, 0.1834], ["N", 0.1667, 0.8333, 0.1834], ["N", 0.0, 0.0, 0.1834], ["N", 0.1667, 0.3333, 0.1834], ["N", 0.3333, 0.6667, 0.1834], ["N", 0.3333, 0.1667, 0.1834], ["N", 0.5, 0.5, 0.1834], ["N", 0.6667, 0.8333, 0.1834], ["N", 0.5, 0.0, 0.1834], ["N", 0.6667, 0.3333, 0.1834], ["N", 0.8333, 0.6667, 0.1834], ["N", 0.8333, 0.1667, 0.1834], ["Ga", 0.0, 0.5, 0.226], ["Ga", 0.1667, 0.8333, 0.226], ["Ga", 0.0, 0.0, 0.226], ["Ga", 0.1667, 0.3333, 0.226], ["Ga", 0.3333, 0.6667, 0.226], ["Ga", 0.3333, 0.1667, 0.226], ["Ga", 0.5, 0.5, 0.226], ["Ga", 0.6667, 0.8333, 0.226], ["Ga", 0.5, 0.0, 0.226], ["Ga", 0.6667, 0.3333, 0.226], ["Ga", 0.8333, 0.6667, 0.226], ["Ga", 0.8333, 0.1667, 0.226], ["N", 0.1667, 0.6667, 0.2399], ["N", 0.3333, 1.0, 0.2399], ["N", 0.1667, 0.1667, 0.2399], ["N", 0.3333, 0.5, 0.2399], ["N", 0.5, 0.8333, 0.2399], ["N", 0.5, 0.3333, 0.2399], ["N", 0.6667, 0.6667, 0.2399], ["N", 0.8333, 1.0, 0.2399], ["N", 0.6667, 0.1667, 0.2399], ["N", 0.8333, 0.5, 0.2399], ["N", 0.0, 0.8333, 0.2399], ["N", 1.0, 0.3333, 0.2399], ["H", 0.3333, 1.0, 0.2621], ["H", 0.1667, 0.1667, 0.2621], ["H", 0.3333, 0.5, 0.2621], ["H", 0.5, 0.8333, 0.2621], ["H", 0.6667, 0.6667, 0.2621], ["H", 0.6667, 0.1667, 0.2621], ["H", 0.8333, 0.5, 0.2621], ["H", 0.0, 0.8333, 0.2621], ["H", 1.0, 0.3333, 0.2621], ["Sc", 0.8637, 0.7387, 0.8618], ["Al", 0.3616, 0.9769, 0.7831], ["O", 0.0745, 0.2174, 0.7848], ["Sc", 0.0239, 0.8248, 0.6778], ["O", 0.3242, 0.2477, 0.7062], ["O", 0.5243, 0.0956, 0.7977], ["Al", 0.722, 0.0304, 0.7392], ["Al", 0.6636, 0.2878, 0.7197], ["O", 0.9728, 0.6981, 0.7958], ["O", 0.5168, 0.6822, 0.9165], ["O", 0.0377, 0.2731, 0.9106], ["O", 0.1819, 0.4822, 0.8084], ["O", 0.3371, 0.142, 0.8555], ["Sc", 0.2343, 0.5952, 0.7714], ["Al", 0.0692, 0.4068, 0.8849], ["O", 0.9715, 0.4528, 0.9594], ["Al", 0.0846, 0.2446, 0.7428], ["Sc", 0.1456, 0.1761, 0.9354], ["O", 0.8052, 0.1543, 0.9637], ["O", 0.2151, 0.7348, 0.8443], ["O", 0.7079, 0.6814, 0.7028], ["Al", 0.6541, 0.1486, 0.9468], ["Al", 0.6857, 0.5619, 0.6741], ["O", 0.8099, 0.3863, 0.7998], ["O", 0.1646, 0.8416, 0.9589], ["O", 0.5231, 0.1458, 0.6997], ["O", 0.7593, 0.7302, 0.8234], ["O", 0.8966, 0.9534, 0.8643], ["O", 0.0949, 0.2864, 0.9631], ["O", 0.5001, 0.192, 0.9044], ["O", 0.0285, 0.5303, 0.9009], ["O", 0.5956, 0.9951, 0.9227], ["O", 0.6739, 0.8298, 0.6563], ["O", 0.4, 0.566, 0.6924], ["Al", 0.5446, 0.827, 0.9368], ["O", 0.4845, 0.667, 0.8598], ["Al", 0.0276, 0.1806, 0.6645], ["O", 0.039, 0.5303, 0.7551], ["O", 0.2124, 0.4262, 0.7428], ["O", 0.4917, 0.4279, 0.837], ["Al", 0.8554, 0.7673, 0.791], ["O", 0.2017, 0.9718, 0.6975], ["Al", 0.9109, 0.5383, 0.7772], ["O", 0.0097, 0.4963, 0.6497], ["Sc", 0.4749, 0.7862, 0.6806], ["O", 0.6671, 0.8147, 0.9597], ["O", 0.6978, 0.9311, 0.7725], ["Sc", 0.4994, 0.3295, 0.9375], ["Al", 0.3592, 0.9882, 0.7119], ["O", 0.3758, 0.7633, 0.9558], ["O", 0.3602, 0.8369, 0.7021], ["O", 0.6921, 0.1702, 0.7455], ["O", 0.8854, 0.2054, 0.6524], ["O", 0.2928, 0.9032, 0.9052], ["Al", 0.8013, 0.0186, 0.848], ["O", 0.4964, 0.6662, 0.8068], ["O", 0.3267, 0.2333, 0.7911], ["Al", 0.3842, 0.5346, 0.7295], ["Al", 0.8863, 0.0591, 0.7831], ["Al", 0.3322, 0.0725, 0.8911], ["O", 0.6692, 0.6086, 0.872], ["O", 0.0155, 0.9851, 0.9565], ["Al", 0.1428, 0.8039, 0.8172], ["O", 0.3162, 0.2034, 0.959], ["O", 0.2747, 0.7866, 0.7897], ["Al", 0.9514, 0.291, 0.943], ["Al", 0.9563, 0.5323, 0.7216], ["O", 0.3933, 0.2005, 0.6493], ["Al", 0.1488, 0.0864, 0.7845], ["Al", 0.3326, 0.8931, 0.9428], ["Sc", 0.3587, 0.3735, 0.6735], ["O", 0.6518, 0.305, 0.9609], ["O", 0.143, 0.8005, 0.6473], ["Al", 0.8552, 0.4148, 0.8407], ["O", 0.4218, 0.4037, 0.9023], ["Sc", 0.5792, 0.4, 0.8756], ["O", 0.6947, 0.3087, 0.6501], ["Al", 0.6781, 0.5629, 0.7344], ["Al", 0.3457, 0.2666, 0.8288], ["Al", 0.6536, 0.2334, 0.7791], ["Sc", 0.3966, 0.2621, 0.7484], ["Al", 0.769, 0.8573, 0.6914], ["O", 0.9615, 0.95, 0.7881], ["O", 0.4936, 0.4748, 0.7417], ["O", 0.1793, 0.0774, 0.9021], ["O", 0.9801, 0.3554, 0.8496], ["Sc", 0.1061, 0.0527, 0.8613], ["O", 0.9017, 0.1267, 0.7467], ["O", 0.3643, 0.0416, 0.7479], ["O", 0.0717, 0.2042, 0.7014], ["O", 0.0153, 0.0248, 0.6501], ["Sc", 0.8648, 0.4923, 0.9278], ["O", 0.3097, 0.6777, 0.6505], ["Al", 0.0089, 0.8292, 0.9426], ["O", 0.1839, 0.3203, 0.6491], ["O", 0.9194, 0.5884, 0.853], ["Sc", 0.3217, 0.6365, 0.8362], ["O", 0.2459, 0.5099, 0.8764], ["O", 0.7929, 0.2739, 0.9191], ["O", 0.433, 0.684, 0.7514], ["O", 0.851, 0.3664, 0.7034], ["O", 0.8567, 0.6804, 0.9588], ["O", 0.6852, 0.4797, 0.9166], ["O", 0.157, 0.123, 0.7464], ["O", 0.6693, 0.9214, 0.7088], ["Sc", 0.1069, 0.7194, 0.8806], ["Sc", 0.6558, 0.1504, 0.8865], ["Al", 0.4143, 0.555, 0.8903], ["O", 0.8399, 0.6652, 0.6532], ["Al", 0.5808, 0.62, 0.8362], ["O", 0.4729, 0.0366, 0.9631], ["O", 0.2081, 0.9708, 0.7993], ["O", 0.7159, 0.6936, 0.7651], ["O", 0.0545, 0.6593, 0.696], ["O", 0.8781, 0.1247, 0.8181], ["Al", 0.1526, 0.6626, 0.6645], ["Al", 0.5218, 0.1626, 0.6619], ["Al", 0.067, 0.2981, 0.8195], ["O", 0.1692, 0.2339, 0.8382], ["O", 0.0795, 0.863, 0.85], ["O", 0.5107, 0.0072, 0.6497], ["O", 0.9479, 0.9271, 0.7014], ["O", 0.5403, 0.4955, 0.6504], ["O", 0.6617, 0.0169, 0.8618], ["O", 0.6989, 0.316, 0.86], ["Al", 0.8612, 0.3464, 0.6653], ["O", 0.5369, 0.5018, 0.9614], ["O", 0.6049, 0.3269, 0.7544], ["Sc", 0.6654, 0.6437, 0.9345], ["Al", 0.5833, 0.7431, 0.7742], ["Al", 0.1397, 0.0847, 0.7086], ["O", 0.84, 0.5621, 0.7439], ["O", 0.9675, 0.7548, 0.9071], ["O", 0.6582, 0.4375, 0.7018]]}, "structure_after_r2scan": {"lattice_angstrom": [[9.567, 5.524, 0.0], [-9.567, 5.524, 0.0], [0.0, 0.0, 45.969]], "sites_fractional": [["Ga", 0.009, 0.5036, 0.6104], ["Ga", 0.1697, 0.8337, 0.6091], ["Ga", 0.0065, 0.0044, 0.6106], ["Ga", 0.1743, 0.3348, 0.6092], ["Ga", 0.3345, 0.6674, 0.6103], ["Ga", 0.3418, 0.1697, 0.6104], ["Ga", 0.5111, 0.5025, 0.6102], ["Ga", 0.672, 0.8341, 0.6152], ["Ga", 0.503, 0.9966, 0.61], ["Ga", 0.6738, 0.3337, 0.6092], ["Ga", 0.8381, 0.6679, 0.6122], ["Ga", 0.8389, 0.1695, 0.6107], ["N", 0.1702, 0.6672, 0.5953], ["N", 0.3366, 0.0004, 0.5962], ["N", 0.1748, 0.1682, 0.5959], ["N", 0.3417, 0.5027, 0.5973], ["N", 0.5062, 0.831, 0.5975], ["N", 0.5091, 0.3364, 0.5956], ["N", 0.6743, 0.6721, 0.5976], ["N", 0.8347, 0.0006, 0.5981], ["N", 0.6727, 0.1665, 0.5961], ["N", 0.8399, 0.5026, 0.5972], ["N", 0.0012, 0.8349, 0.5969], ["N", 0.0063, 0.3353, 0.5964], ["Ga", 0.1669, 0.6665, 0.5535], ["Ga", 0.3337, 0.0003, 0.554], ["Ga", 0.1678, 0.1664, 0.5538], ["Ga", 0.3347, 0.5007, 0.5543], ["Ga", 0.5016, 0.833, 0.5547], ["Ga", 0.501, 0.3337, 0.5536], ["Ga", 0.6681, 0.6685, 0.5548], ["Ga", 0.8324, 0.9994, 0.5549], ["Ga", 0.6675, 0.1664, 0.5538], ["Ga", 0.8343, 0.501, 0.5543], ["Ga", 0.9996, 0.8334, 0.5543], ["Ga", 0.0005, 0.3335, 0.5539], ["N", 0.0, 0.5, 0.5399], ["N", 0.1667, 0.8333, 0.5399], ["N", 0.0, 0.0, 0.5399], ["N", 0.1667, 0.3333, 0.5399], ["N", 0.3333, 0.6667, 0.5399], ["N", 0.3333, 0.1667, 0.5399], ["N", 0.5, 0.5, 0.5399], ["N", 0.6667, 0.8333, 0.5399], ["N", 0.5, 0.0, 0.5399], ["N", 0.6667, 0.3333, 0.5399], ["N", 0.8333, 0.6667, 0.5399], ["N", 0.8333, 0.1667, 0.5399], ["Ga", 0.0, 0.5, 0.4974], ["Ga", 0.1667, 0.8333, 0.4974], ["Ga", 0.0, 0.0, 0.4974], ["Ga", 0.1667, 0.3333, 0.4974], ["Ga", 0.3333, 0.6667, 0.4974], ["Ga", 0.3333, 0.1667, 0.4974], ["Ga", 0.5, 0.5, 0.4974], ["Ga", 0.6667, 0.8333, 0.4974], ["Ga", 0.5, 0.0, 0.4974], ["Ga", 0.6667, 0.3333, 0.4974], ["Ga", 0.8333, 0.6667, 0.4974], ["Ga", 0.8333, 0.1667, 0.4974], ["N", 0.1667, 0.6667, 0.4834], ["N", 0.3333, 1.0, 0.4834], ["N", 0.1667, 0.1667, 0.4834], ["N", 0.3333, 0.5, 0.4834], ["N", 0.5, 0.8333, 0.4834], ["N", 0.5, 0.3333, 0.4834], ["N", 0.6667, 0.6667, 0.4834], ["N", 0.8333, 1.0, 0.4834], ["N", 0.6667, 0.1667, 0.4834], ["N", 0.8333, 0.5, 0.4834], ["N", 0.0, 0.8333, 0.4834], ["N", 1.0, 0.3333, 0.4834], ["Ga", 0.1667, 0.6667, 0.4409], ["Ga", 0.3333, 1.0, 0.4409], ["Ga", 0.1667, 0.1667, 0.4409], ["Ga", 0.3333, 0.5, 0.4409], ["Ga", 0.5, 0.8333, 0.4409], ["Ga", 0.5, 0.3333, 0.4409], ["Ga", 0.6667, 0.6667, 0.4409], ["Ga", 0.8333, 1.0, 0.4409], ["Ga", 0.6667, 0.1667, 0.4409], ["Ga", 0.8333, 0.5, 0.4409], ["Ga", 0.0, 0.8333, 0.4409], ["Ga", 1.0, 0.3333, 0.4409], ["N", 0.0, 0.5, 0.4269], ["N", 0.1667, 0.8333, 0.4269], ["N", 0.0, 0.0, 0.4269], ["N", 0.1667, 0.3333, 0.4269], ["N", 0.3333, 0.6667, 0.4269], ["N", 0.3333, 0.1667, 0.4269], ["N", 0.5, 0.5, 0.4269], ["N", 0.6667, 0.8333, 0.4269], ["N", 0.5, 0.0, 0.4269], ["N", 0.6667, 0.3333, 0.4269], ["N", 0.8333, 0.6667, 0.4269], ["N", 0.8333, 0.1667, 0.4269], ["Ga", 0.0, 0.5, 0.3844], ["Ga", 0.1667, 0.8333, 0.3844], ["Ga", 0.0, 0.0, 0.3844], ["Ga", 0.1667, 0.3333, 0.3844], ["Ga", 0.3333, 0.6667, 0.3844], ["Ga", 0.3333, 0.1667, 0.3844], ["Ga", 0.5, 0.5, 0.3844], ["Ga", 0.6667, 0.8333, 0.3844], ["Ga", 0.5, 0.0, 0.3844], ["Ga", 0.6667, 0.3333, 0.3844], ["Ga", 0.8333, 0.6667, 0.3844], ["Ga", 0.8333, 0.1667, 0.3844], ["N", 0.1667, 0.6667, 0.3704], ["N", 0.3333, 1.0, 0.3704], ["N", 0.1667, 0.1667, 0.3704], ["N", 0.3333, 0.5, 0.3704], ["N", 0.5, 0.8333, 0.3704], ["N", 0.5, 0.3333, 0.3704], ["N", 0.6667, 0.6667, 0.3704], ["N", 0.8333, 1.0, 0.3704], ["N", 0.6667, 0.1667, 0.3704], ["N", 0.8333, 0.5, 0.3704], ["N", 0.0, 0.8333, 0.3704], ["N", 1.0, 0.3333, 0.3704], ["H", 0.3333, 1.0, 0.3483], ["H", 0.1667, 0.1667, 0.3483], ["H", 0.3333, 0.5, 0.3483], ["H", 0.5, 0.8333, 0.3483], ["H", 0.6667, 0.6667, 0.3483], ["H", 0.6667, 0.1667, 0.3483], ["H", 0.8333, 0.5, 0.3483], ["H", 0.0, 0.8333, 0.3483], ["H", 1.0, 0.3333, 0.3483], ["Ga", 0.9915, 0.4915, 0.9987], ["Ga", 0.1594, 0.832, 0.0003], ["Ga", 0.9969, 0.9985, 0.998], ["Ga", 0.1547, 0.3291, 0.0003], ["Ga", 0.3343, 0.6782, 0.996], ["Ga", 0.325, 0.1681, 0.9989], ["Ga", 0.4984, 0.5, 1.0], ["Ga", 0.6659, 0.8324, 0.9991], ["Ga", 0.4903, 0.003, 0.0022], ["Ga", 0.6603, 0.3296, 0.0005], ["Ga", 0.8287, 0.6644, 0.9996], ["Ga", 0.8267, 0.1625, 0.003], ["N", 0.1623, 0.6638, 0.0115], ["N", 0.3218, 0.9998, 0.0145], ["N", 0.1594, 0.1647, 0.014], ["N", 0.3283, 0.504, 0.0103], ["N", 0.499, 0.8366, 0.0131], ["N", 0.4937, 0.331, 0.0141], ["N", 0.6644, 0.6663, 0.0142], ["N", 0.832, 0.9964, 0.0136], ["N", 0.6599, 0.1646, 0.0156], ["N", 0.8286, 0.4983, 0.0132], ["N", 0.9945, 0.8319, 0.0136], ["N", 0.9925, 0.3316, 0.0157], ["Ga", 0.1663, 0.6658, 0.0554], ["Ga", 0.3314, 0.0006, 0.0567], ["Ga", 0.1656, 0.1658, 0.0562], ["Ga", 0.3326, 0.5011, 0.0551], ["Ga", 0.5001, 0.8334, 0.056], ["Ga", 0.4989, 0.3326, 0.0563], ["Ga", 0.6669, 0.6668, 0.0563], ["Ga", 0.8337, 0.9989, 0.0562], ["Ga", 0.6658, 0.1667, 0.0573], ["Ga", 0.8329, 0.4999, 0.056], ["Ga", 0.9992, 0.8336, 0.0561], ["Ga", 0.9994, 0.3337, 0.0572], ["N", 0.0, 0.5, 0.0704], ["N", 0.1667, 0.8333, 0.0704], ["N", 0.0, 0.0, 0.0704], ["N", 0.1667, 0.3333, 0.0704], ["N", 0.3333, 0.6667, 0.0704], ["N", 0.3333, 0.1667, 0.0704], ["N", 0.5, 0.5, 0.0704], ["N", 0.6667, 0.8333, 0.0704], ["N", 0.5, 0.0, 0.0704], ["N", 0.6667, 0.3333, 0.0704], ["N", 0.8333, 0.6667, 0.0704], ["N", 0.8333, 0.1667, 0.0704], ["Ga", 0.0, 0.5, 0.113], ["Ga", 0.1667, 0.8333, 0.113], ["Ga", 0.0, 0.0, 0.113], ["Ga", 0.1667, 0.3333, 0.113], ["Ga", 0.3333, 0.6667, 0.113], ["Ga", 0.3333, 0.1667, 0.113], ["Ga", 0.5, 0.5, 0.113], ["Ga", 0.6667, 0.8333, 0.113], ["Ga", 0.5, 0.0, 0.113], ["Ga", 0.6667, 0.3333, 0.113], ["Ga", 0.8333, 0.6667, 0.113], ["Ga", 0.8333, 0.1667, 0.113], ["N", 0.1667, 0.6667, 0.1269], ["N", 0.3333, 1.0, 0.1269], ["N", 0.1667, 0.1667, 0.1269], ["N", 0.3333, 0.5, 0.1269], ["N", 0.5, 0.8333, 0.1269], ["N", 0.5, 0.3333, 0.1269], ["N", 0.6667, 0.6667, 0.1269], ["N", 0.8333, 1.0, 0.1269], ["N", 0.6667, 0.1667, 0.1269], ["N", 0.8333, 0.5, 0.1269], ["N", 0.0, 0.8333, 0.1269], ["N", 1.0, 0.3333, 0.1269], ["Ga", 0.1667, 0.6667, 0.1695], ["Ga", 0.3333, 1.0, 0.1695], ["Ga", 0.1667, 0.1667, 0.1695], ["Ga", 0.3333, 0.5, 0.1695], ["Ga", 0.5, 0.8333, 0.1695], ["Ga", 0.5, 0.3333, 0.1695], ["Ga", 0.6667, 0.6667, 0.1695], ["Ga", 0.8333, 1.0, 0.1695], ["Ga", 0.6667, 0.1667, 0.1695], ["Ga", 0.8333, 0.5, 0.1695], ["Ga", 0.0, 0.8333, 0.1695], ["Ga", 1.0, 0.3333, 0.1695], ["N", 0.0, 0.5, 0.1834], ["N", 0.1667, 0.8333, 0.1834], ["N", 0.0, 0.0, 0.1834], ["N", 0.1667, 0.3333, 0.1834], ["N", 0.3333, 0.6667, 0.1834], ["N", 0.3333, 0.1667, 0.1834], ["N", 0.5, 0.5, 0.1834], ["N", 0.6667, 0.8333, 0.1834], ["N", 0.5, 0.0, 0.1834], ["N", 0.6667, 0.3333, 0.1834], ["N", 0.8333, 0.6667, 0.1834], ["N", 0.8333, 0.1667, 0.1834], ["Ga", 0.0, 0.5, 0.226], ["Ga", 0.1667, 0.8333, 0.226], ["Ga", 0.0, 0.0, 0.226], ["Ga", 0.1667, 0.3333, 0.226], ["Ga", 0.3333, 0.6667, 0.226], ["Ga", 0.3333, 0.1667, 0.226], ["Ga", 0.5, 0.5, 0.226], ["Ga", 0.6667, 0.8333, 0.226], ["Ga", 0.5, 0.0, 0.226], ["Ga", 0.6667, 0.3333, 0.226], ["Ga", 0.8333, 0.6667, 0.226], ["Ga", 0.8333, 0.1667, 0.226], ["N", 0.1667, 0.6667, 0.2399], ["N", 0.3333, 1.0, 0.2399], ["N", 0.1667, 0.1667, 0.2399], ["N", 0.3333, 0.5, 0.2399], ["N", 0.5, 0.8333, 0.2399], ["N", 0.5, 0.3333, 0.2399], ["N", 0.6667, 0.6667, 0.2399], ["N", 0.8333, 1.0, 0.2399], ["N", 0.6667, 0.1667, 0.2399], ["N", 0.8333, 0.5, 0.2399], ["N", 0.0, 0.8333, 0.2399], ["N", 1.0, 0.3333, 0.2399], ["H", 0.3333, 1.0, 0.2621], ["H", 0.1667, 0.1667, 0.2621], ["H", 0.3333, 0.5, 0.2621], ["H", 0.5, 0.8333, 0.2621], ["H", 0.6667, 0.6667, 0.2621], ["H", 0.6667, 0.1667, 0.2621], ["H", 0.8333, 0.5, 0.2621], ["H", 0.0, 0.8333, 0.2621], ["H", 1.0, 0.3333, 0.2621], ["Sc", 0.8471, 0.729, 0.8613], ["Al", 0.3425, 0.9625, 0.7823], ["O", 0.0569, 0.2064, 0.7847], ["Sc", 0.0092, 0.8164, 0.6773], ["O", 0.3076, 0.2374, 0.7062], ["O", 0.5038, 0.0829, 0.797], ["Al", 0.7051, 0.0204, 0.7393], ["Al", 0.6483, 0.278, 0.7197], ["O", 0.9534, 0.6872, 0.7958], ["O", 0.5071, 0.6749, 0.9163], ["O", 0.0266, 0.2662, 0.9105], ["O", 0.1628, 0.4704, 0.8086], ["O", 0.3228, 0.1345, 0.8557], ["Sc", 0.2163, 0.5824, 0.7714], ["Al", 0.055, 0.3983, 0.8846], ["O", 0.9626, 0.4465, 0.9595], ["Al", 0.0672, 0.2339, 0.7428], ["Sc", 0.1387, 0.172, 0.9352], ["O", 0.7975, 0.1496, 0.9637], ["O", 0.1972, 0.724, 0.8443], ["O", 0.6933, 0.6727, 0.7027], ["Al", 0.6462, 0.143, 0.9465], ["Al", 0.675, 0.5549, 0.6741], ["O", 0.7916, 0.375, 0.7998], ["O", 0.1588, 0.8385, 0.9587], ["O", 0.5085, 0.134, 0.6995], ["O", 0.741, 0.7211, 0.8231], ["O", 0.8813, 0.9436, 0.8645], ["O", 0.088, 0.2821, 0.963], ["O", 0.4871, 0.1849, 0.9046], ["O", 0.0129, 0.5203, 0.9006], ["O", 0.5852, 0.9878, 0.9227], ["O", 0.6616, 0.8231, 0.6564], ["O", 0.3875, 0.5574, 0.6925], ["Al", 0.5366, 0.8201, 0.9366], ["O", 0.4687, 0.6569, 0.8595], ["Al", 0.0199, 0.1797, 0.6645], ["O", 0.0218, 0.522, 0.7554], ["O", 0.1953, 0.4156, 0.7429], ["O", 0.4759, 0.4182, 0.8366], ["Al", 0.8366, 0.7569, 0.7906], ["O", 0.1862, 0.9654, 0.6967], ["Al", 0.8919, 0.5273, 0.7773], ["O", 0.0112, 0.5012, 0.6515], ["Sc", 0.4653, 0.7681, 0.6801], ["O", 0.6604, 0.8095, 0.9593], ["O", 0.6797, 0.921, 0.7726], ["Sc", 0.4909, 0.3251, 0.9375], ["Al", 0.3407, 0.974, 0.7099], ["O", 0.3694, 0.7594, 0.9559], ["O", 0.323, 0.8133, 0.6962], ["O", 0.6766, 0.1608, 0.7454], ["O", 0.8801, 0.2073, 0.6524], ["O", 0.283, 0.8974, 0.905], ["Al", 0.7847, 0.0059, 0.8477], ["O", 0.476, 0.6535, 0.8061], ["O", 0.3087, 0.2214, 0.791], ["Al", 0.3664, 0.523, 0.7295], ["Al", 0.8695, 0.0494, 0.783], ["Al", 0.3197, 0.0652, 0.891], ["O", 0.6532, 0.5989, 0.8721], ["O", 0.0099, 0.9812, 0.9567], ["Al", 0.1253, 0.7923, 0.8168], ["O", 0.3086, 0.2002, 0.9593], ["O", 0.2556, 0.773, 0.7898], ["Al", 0.9436, 0.2852, 0.943], ["Al", 0.941, 0.5273, 0.7218], ["O", 0.3887, 0.2003, 0.6494], ["Al", 0.131, 0.0749, 0.7843], ["Al", 0.3269, 0.8894, 0.9423], ["Sc", 0.3526, 0.3626, 0.6732], ["O", 0.6459, 0.3012, 0.9607], ["O", 0.1387, 0.8008, 0.648], ["Al", 0.8388, 0.405, 0.8407], ["O", 0.4072, 0.3951, 0.9027], ["Sc", 0.5635, 0.3904, 0.8752], ["O", 0.6906, 0.3098, 0.6503], ["Al", 0.6599, 0.5531, 0.7343], ["Al", 0.3291, 0.2565, 0.8285], ["Al", 0.6346, 0.2208, 0.7789], ["Sc", 0.3791, 0.251, 0.7482], ["Al", 0.755, 0.8493, 0.6917], ["O", 0.9436, 0.9394, 0.788], ["O", 0.4757, 0.4641, 0.742], ["O", 0.1655, 0.0667, 0.9022], ["O", 0.9634, 0.345, 0.8497], ["Sc", 0.091, 0.0423, 0.8613], ["O", 0.8845, 0.1151, 0.7465], ["O", 0.3455, 0.0188, 0.7465], ["O", 0.0557, 0.1961, 0.7016], ["O", 0.0073, 0.024, 0.6502], ["Sc", 0.8512, 0.4811, 0.9278], ["O", 0.3089, 0.6756, 0.6497], ["Al", 0.0021, 0.8252, 0.9422], ["O", 0.1788, 0.3158, 0.6493], ["O", 0.9026, 0.5784, 0.853], ["Sc", 0.3051, 0.6268, 0.836], ["O", 0.232, 0.5015, 0.8766], ["O", 0.7812, 0.2656, 0.9188], ["O", 0.415, 0.6753, 0.7505], ["O", 0.8369, 0.3618, 0.7036], ["O", 0.8505, 0.6768, 0.9588], ["O", 0.6742, 0.4724, 0.9161], ["O", 0.1402, 0.1121, 0.7462], ["O", 0.6505, 0.9088, 0.7092], ["Sc", 0.0906, 0.7099, 0.8803], ["Sc", 0.6416, 0.141, 0.8862], ["Al", 0.4012, 0.5472, 0.8903], ["O", 0.8284, 0.6612, 0.6531], ["Al", 0.563, 0.61, 0.8355], ["O", 0.4663, 0.0332, 0.9631], ["O", 0.1901, 0.9586, 0.7986], ["O", 0.6963, 0.6834, 0.7648], ["O", 0.0391, 0.6576, 0.697], ["O", 0.8617, 0.1137, 0.8182], ["Al", 0.1701, 0.6842, 0.6691], ["Al", 0.5176, 0.162, 0.6618], ["Al", 0.0497, 0.2866, 0.8194], ["O", 0.1525, 0.2226, 0.8381], ["O", 0.0632, 0.8528, 0.8497], ["O", 0.5059, 0.0081, 0.6491], ["O", 0.9327, 0.9187, 0.7012], ["O", 0.532, 0.4939, 0.6502], ["O", 0.647, 0.007, 0.8617], ["O", 0.6832, 0.3065, 0.8602], ["Al", 0.8594, 0.351, 0.6655], ["O", 0.5337, 0.4998, 0.9611], ["O", 0.5858, 0.3141, 0.7542], ["Sc", 0.6607, 0.64, 0.9331], ["Al", 0.5642, 0.733, 0.7738], ["Al", 0.1225, 0.0754, 0.7083], ["O", 0.8203, 0.5508, 0.744], ["O", 0.9543, 0.7498, 0.9069], ["O", 0.6381, 0.4266, 0.7016]]}, "definitions": "The barrier for holes is the channel's valence edge less the insulator's, and that for electrons is the insulator's conduction edge less the channel's. By our own rule, the glass's valence edge passes over one filled level for every 20 anions, which in oxides usually puts it 0.2 to 0.7 eV under the highest, and with nitrogen can put it further. Its conduction edge passes over up to as many empty levels that are spread over fewer than ten atoms.", "run_times": ["r²SCAN and HSE06 on the channel's crystal (4 atoms): 11 s on 16 vCPUs (Intel Xeon).", "melt, quench and vibrations of the glass with PET-MAD, 6 runs (115 atoms): 1,125 to 2,298 s each on 4 vCPUs (AMD EPYC, Intel Xeon).", "r²SCAN relaxation of the glass in the DFT code, 6 runs (115 atoms): 76 to 217 s each on 16 vCPUs (AMD EPYC, Intel Xeon).", "levels of the glass in the DFT code, once with HSE06 and twice with dielectric-dependent PBE0, 6 runs (115 atoms): 185 to 466 s each on 16 vCPUs (AMD EPYC, Intel Xeon).", "melt and quench of the insulator on the channel with PET-MAD, 10 runs (302 atoms): 669 to 1,725 s each on 16 vCPUs (AMD EPYC, Intel Xeon).", "r²SCAN relaxation of the stack in the DFT code, 10 runs (392 atoms): 335 to 822 s each on 16 vCPUs (AMD EPYC, Intel Xeon)."]}